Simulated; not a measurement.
{"formula": "CuScSnS3", "space_group": "P2_1/m", "property": "Bader charges", "method": {"name": "r²SCAN, with Bader's analysis of the density", "program": "our DFT code", "known_error": "In our tests on over 100 crystals, our DFT code's and VASP's mean charges of an element differed by 0.01 e in the median, and by about 0.3 e at most, in perchlorates, where our DFT code's match a calculation with all the electrons."}, "notes": ["Sites are numbered by element in the order of the structure's list, and are given only where an element's atoms differ by 0.05 e or more.", "A Bader charge is not an oxidation state: in a salt it's usually smaller, and in an alloy it also counts how the atoms share the space.", "Our own script averages the atoms' charges, and gives any maximum of the density on a bond between two like atoms of a non-metal or metalloid to those atoms.", "The values leave out spin–orbit coupling.", "The remaining notes are on the crystal's structure and ground state.", "r²SCAN puts Cu's and Ag's filled d levels too high, so such a compound's gap is typically 0.6 to 1.1 eV too narrow, and can close."], "caution": "The crystal's structure or ground state is in some doubt; see the notes after the results.", "values": {"mean_charges_e": {"Cu": 0.43, "Sc": 1.84, "Sn": 1.17, "S": -1.15}, "charges_of_unlike_sites_e": {"S1": -1.17, "S2": -1.24, "S3": -1.03}, "mean_basin_volumes_Å3": {"Cu": 12.0, "Sc": 10.2, "Sn": 21.7, "S": 25.8}}, "structure": {"cell": {"a": 7.917, "b": 3.778, "c": 8.392, "beta": 104.85}, "sites": [["Cu", "2e", 0.085, 0.25, 0.0871], ["Sc", "2e", 0.6774, 0.25, 0.6667], ["Sn", "2e", 0.2023, 0.25, 0.7315], ["S", "2e", 0.1109, 0.25, 0.3688], ["S", "2e", 0.5574, 0.25, 0.3434], ["S", "2e", 0.7715, 0.25, 0.9791]], "relaxed_in": "r²SCAN", "starting_structure": "a calculated one from the Open Quantum Materials Database"}, "ground_state": {"method": "r²SCAN", "program": "our DFT code", "energy_above_hull_meV_per_atom": 62, "magnetic_order": "none"}, "notes_on_the_results": {"notes": ["The remaining notes are on the crystal's structure and ground state.", "The crystal's relaxation moved far from the starting structure."]}, "run_times": {"this_property": ["Our DFT code, r²SCAN single point with Bader charges (12 atoms, 160 k-points): 31 s on 4 vCPUs (Intel Xeon)."]}}